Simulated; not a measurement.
{"formula": "RbF", "space_group": "Fm-3m", "property": "relaxed structure and ground state", "method": {"name": "r²SCAN0", "program": "dft", "in_general": "The crystal is relaxed with density functional theory in a plane-wave PAW code, using r²SCAN0, a hybrid of r²SCAN with a quarter of exact exchange, with spin. DFT starts from a learned potential's guess (PET-MAD or PET-OMat) where that lies near the starting structure, and from the starting structure too where the guess goes far. A few collinear magnetic orders are tried wherever a moment survives, and the relaxation keeps the starting symmetry unless such an order lowers it. All this is at 0 K, for perfectly ordered crystals, without zero-point energy, spin–orbit coupling, a Hubbard U or long-range dispersion forces. Here r²SCAN relaxes each crystal first and searches its magnetic orders. r²SCAN0 then relaxes it again on a coarser k-mesh, and its energy is corrected to the usual mesh by the change that r²SCAN shows between the two. In HSE06, where we tested it, that leaves an error of about 2 meV per atom in an insulator, and up to 20 in a metal. Where both functionals give a crystal no moments and a gap of over 0.15 eV, and r²SCAN shows that the coarser mesh displaces its structure, that is corrected in the same way."}, "values": {"volume_Å3_per_atom": 22.1, "density_g_per_cm3": 3.92, "formation_energy_eV_per_atom": -2.905, "band_gap_eV": 8.83, "least_direct_gap_eV": 8.99, "magnetic_order": "none"}, "structure": {"cell": {"a": 5.613}, "sites": [["Rb", "4a", 0, 0, 0], ["F", "4b", 0.5, 0.5, 0.5]], "relaxed_in": "r²SCAN0", "starting_structure": "a measured one from the Crystallography Open Database", "before_relaxation": {"space_group": "Fm-3m", "cell": {"a": 5.64}, "sites": [["Rb", "4a", 0, 0, 0], ["F", "4b", 0.5, 0.5, 0.5]]}}, "measured": ["Measured at an unlisted temperature: a = 5.640 Å (Wyckoff, Crystal Structures, volume 1, 1963; COD 9008708). The relaxed volume is 1.4% smaller."], "notes_on_the_results": {"notes": ["Relaxed RbF: space group Fm-3m, 2 atoms in the primitive cell, 22.10 Å³ per atom, 3.92 g/cm³", "Neighbours: Rb has 6 F at 2.81 Å [RbF₆ octahedron]. F has 6 Rb at 2.81 Å. The shortest Rb–Rb distance is 3.97 Å.", "Formation energy: −2.905 eV per atom, from bcc Rb (space group Im-3m) and F₂ molecules.", "Magnetism: no moments.", "r²SCAN had relaxed the crystal to 22.38 Å³ per atom.", "Band gap (r²SCAN0): 8.83 eV, indirect, from X to Γ. The least direct gap is 8.99 eV, at Γ. On this structure r²SCAN's gap is 6.42 eV, and its least direct gap is 6.54 eV."]}, "run_times": {"this_calculation": ["r²SCAN single point, 4 runs (2 atoms): from 1 s (1,024 k-points) to 2 s (6×6×6 k-mesh, spin-polarised) on 4 vCPUs (Intel Xeon), summing to 5 s.", "r²SCAN relaxation (2 atoms, 6×6×6 k-mesh, 4 steps): 2 s on 4 vCPUs (Intel Xeon).", "r²SCAN0 relaxation (2 atoms, 4×4×4 k-mesh, 4 steps): 6 s on 16 vCPUs (Intel Xeon).", "r²SCAN single point with band energies, 2 runs (2 atoms, 6×6×6 k-mesh): 1 s (bands at 68 k-points) and 1 s (bands at 12 k-points) on 4 vCPUs (Intel Xeon).", "r²SCAN0 single point with band energies (2 atoms, 5×5×5 k-mesh, bands at 1 k-point): 2 s on 16 vCPUs (Intel Xeon).", "Together these used 2.7 vCPU-minutes."]}}